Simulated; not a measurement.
{"formula": "SrPtCuSb2", "space_group": "P4/nmm", "property": "orbital make-up of the electronic states", "method": {"name": "r²SCAN, with Löwdin's projections of the states", "program": "our DFT code", "known_error": "In our tests on 61 crystals, our DFT code and VASP agreed within 0.05 eV on a centre and 1 point on a share nine times in ten, but another choice of orbitals often changes a share by 10 to 60% of itself, and typically moves a centre by 0.1 eV, or by 0.3 for an early metal's d and 0.7 for a metal's p."}, "notes": ["Our DFT code projects the states on free atoms' orbitals, made orthogonal by Löwdin's method, and our own script averages over energy, so counts and shares are approximate.", "A shell's centre is the mean energy of the middle 80% of its filled states, over all its element's atoms, and its marks are the means around their 10% and 90% points. Its count includes its share of the bonds, so a formally empty shell has one too.", "Energies are from the Fermi level, and states are counted down to −12 eV, or −17 for Sb 5s and Sb 5p. A shell may have gaps between its marks, so its centre is a mean and needn't be a level. Weight in a distant band can pull a mark far out, and the centre too.", "Densities of states are of both spins, and are converged to about 5%, except beside narrow peaks and in dips. Those at the Fermi level are averaged over about 0.1 eV, so beside a steep edge they take in its tail.", "The rest of the states lies in shells that aren't named, such as most elements' outer s, or in no orbital, as between the atoms. Most metals' empty p shells aren't projected on, so their neighbours' counts and shares take in part of that weight.", "The empty d shell of Sr is projected on for the shares, and not for the counts.", "The d shell of Sr is wide enough to take in part of the neighbours' states, so its weight at the Fermi level can be too high.", "These states are calculated without spin–orbit coupling, which would split Pt 5d and Sb 5p."], "structure": {"origin_choice": 2, "cell": {"a": 4.611, "c": 10.845}, "sites": [["Sr", "2c", 0.25, 0.25, 0.242], ["Pt", "2c", 0.25, 0.25, 0.6273], ["Cu", "2a", 0.75, 0.25, 0], ["Sb", "2b", 0.75, 0.25, 0.5], ["Sb", "2c", 0.25, 0.25, 0.873]], "relaxed_in": "r²SCAN", "starting_structure": "a calculated one from the Open Quantum Materials Database"}, "values": {"filled_shells": {"Pt 5d": {"electrons_per_atom": 9.1, "centre_eV": -3.83, "lower_mark_eV": -5.5, "upper_mark_eV": -1.9}, "Cu 3d": {"electrons_per_atom": 9.8, "centre_eV": -2.99, "lower_mark_eV": -3.8, "upper_mark_eV": -2.0}, "Sb 5s": {"electrons_per_atom": 1.7, "centre_eV": -9.76, "lower_mark_eV": -11.7, "upper_mark_eV": -3.4}, "Sb 5p": {"electrons_per_atom": 3.9, "centre_eV": -3.51, "lower_mark_eV": -6.2, "upper_mark_eV": -0.8}}, "states_at_the_fermi_level_per_eV_per_atom": 0.28, "mean_states_per_eV_per_atom_in_ranges_from_the_fermi_level": {"−1.5 to 0 eV": 0.47, "−0.3 to 0 eV": 0.31, "0 to 0.3 eV": 0.27, "0 to 1.5 eV": 0.24}, "shares_at_the_fermi_level_percent": {"Sb 5p": 49, "Pt 5d": 18, "Sr 4d": 12, "Cu 3d": 7, "Sb 5s": 4, "the rest": 9}, "states_at_the_fermi_level_per_eV_per_atom_of_its_element": {"Sr 4d": 0.17, "Pt 5d": 0.25, "Cu 3d": 0.1, "Sb 5s": 0.03, "Sb 5p": 0.34}}, "ground_state": {"method": "r²SCAN", "program": "our DFT code", "energy_above_hull_meV_per_atom": 36, "magnetic_order": "none"}, "notes_on_the_results": {"notes": ["Within 1.5 eV of the Fermi level the density of states, per eV and atom and averaged over about 0.1 eV, is highest (0.63) at −1.35 eV. Within 1.5 eV of the Fermi level it is lowest (0.14) at +1.30 eV."]}, "run_times": {"this_property": ["Our DFT code, r²SCAN single point with density of states, 2 runs (10 atoms, 256 k-points, 1,176-point k-mesh for the density of states): 25 to 32 s each on 16 vCPUs.", "Of these, the runs added for the analysis of the shells (methods run: r²SCAN) used 6.7 vCPU-minutes.", "Of these, the runs added for the analysis of the Fermi level (methods run: r²SCAN) used 8.5 vCPU-minutes.", "A calculation may also rest on runs that weren't added for it."]}}